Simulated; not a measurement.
{"formula": "Y8PdAu2", "space_group": "C2/m", "property": "relaxed structure and formation energy", "method": {"name": "r²SCAN", "program": "our DFT code", "known_error": "On alloys and other crystals with few anions or none in our tests, it missed measured formation enthalpies by 0.05 eV per atom and volumes by 1.5% on average. Its competing phases and elements may have used any of our builds. Put on one zero, their energies agreed within 0.13 meV per atom in nine of ten, but about one magnetic run in fifty ended in another state."}, "notes": ["In our tests the cohesive energies of 22 transition metals missed by 0.4 eV per atom on average, and a compound carries its elements' errors in proportion.", "The states at the Fermi level are averaged over about 0.1 eV.", "A label such as Y1 counts that element's sites, in the structure's order.", "The formation energy is relative to hcp Y (ferromagnetic in r²SCAN, unlike the real metal; the moments lower that metal by about 40 meV per Y atom), fcc Pd (ferromagnetic in r²SCAN, unlike the real metal; the moments lower that metal by about 10 meV per Pd atom) and fcc Au.", "Our list of phases has no other structure of this formula, so none was compared."], "values": {"formation_energy_eV_per_atom": -0.503, "energy_above_hull_meV_per_atom": 59, "cohesive_energy_eV_per_atom": 4.49, "band_gap_eV": 0.0, "states_at_fermi_level_per_eV_per_atom": 0.76, "unenhanced_sommerfeld_coefficient_mJ_per_K2_per_mol_of_atoms": 1.78, "density_g_per_cm3": 6.71, "volume_Å3_per_atom": 27.26, "magnetic_order": "antiferromagnetic", "kind_of_order_is_decided_in_this_method": true, "net_moment_μB_per_formula_unit": 0.0, "formation_energy_with_spin_orbit_eV_per_atom": -0.521, "band_gap_with_spin_orbit_eV": 0.0, "states_at_fermi_level_with_spin_orbit_per_eV_per_atom": 0.75, "dimensions_of_bonding": 3, "is_polar": false, "nearest_neighbours_Å": {"Y–Au": 2.86, "Y–Pd": 2.96}, "neighbours": {"Y1": "1 Pd at 3.03 Å, 2 Au at 3.41 Å and 10 Y at 3.45 to 3.80 Å", "Y2": "3 Au (1 at 2.88 and 2 at 3.14 Å), 1 Pd at 2.96 Å and 7 Y at 3.46 to 3.80 Å", "Y3": "3 Au (1 at 2.86 and 2 at 3.28 Å) and 8 Y at 3.46 to 3.61 Å", "Y4": "1 Au at 2.89 Å, 2 Pd at 3.08 Å and 8 Y at 3.42 to 3.79 Å", "Pd": "8 Y (2 at 2.96, 2 at 3.03 and 4 at 3.08 Å) [cube]", "Au": "9 Y at 2.86 to 3.41 Å"}, "lowest_mixture_of_other_formulas": [{"formula": "Y2Au", "space_group": "Pnma", "share_of_atoms": 0.545, "formation_energy_eV_per_atom": -0.709, "structure_is_from": "the Materials Project"}, {"formula": "Y3Pd", "space_group": "Pnma", "share_of_atoms": 0.364, "formation_energy_eV_per_atom": -0.481, "structure_is_from": "the Materials Project"}, {"formula": "Y", "share_of_atoms": 0.091}], "energy_above_that_mixture_meV_per_atom": 59}, "structure": {"cell": {"a": 17.704, "b": 5.124, "c": 6.849, "beta": 105.18}, "sites": [["Y", "4i", 0.0894, 0, 0.4427], ["Y", "4i", 0.1639, 0, 0.9707], ["Y", "4i", 0.2966, 0, 0.6768], ["Y", "4i", 0.4678, 0, 0.2145], ["Pd", "2a", 0, 0, 0], ["Au", "4i", 0.3119, 0, 0.2717]], "relaxed_in": "r²SCAN", "before_relaxation": {"source": "a guess, made by putting other elements into a known structure and scaling its cell", "space_group": "C2/m", "cell": {"a": 17.527, "b": 5.226, "c": 6.92, "beta": 108.49}, "sites": [["Y", "4i", 0.0931, 0, 0.4439], ["Y", "4i", 0.1662, 0, 0.9717], ["Y", "4i", 0.3024, 0, 0.6893], ["Y", "4i", 0.4705, 0, 0.2115], ["Pd", "2a", 0, 0, 0], ["Au", "4i", 0.3175, 0, 0.2898]]}}, "notes_on_the_results": {"notes": ["DFT reaches this structure both by itself and after a learned potential has taken the relaxation's first steps. No distortion of lower symmetry was looked for, except any that an order of spins or orbitals brings, so the crystal may be unstable against one.", "The values with spin–orbit coupling rest on a further run, with no atom moved and the spins started along c. All the others leave it out. In our tests on six compounds, our DFT code and VASP differed by 0.01 eV per atom on average in the coupling's effect on the formation energy. The coupling's change in the states at the Fermi level is only rough, above all near a band's edge, since its tetrahedra aren't corrected for the bands' curvature.", "The hull is built from a list of measured and predicted phases of these elements, in the same method. Most of those were relaxed by a learned potential and then loosely by DFT, which in a few left the potential's cell as it was. Unlike the crystal, the competing phases and elements weren't searched for opposed orders of spins that no one atom holds, which could lower some of them.", "Each spin is spread over several atoms or lies between them. The spin density's absolute value adds up to 1.64 μB per formula unit, and the moments within atomic spheres, without their signs, to 0.51. The state that counts as parallel spins has a net moment of 1.18 μB per formula unit, though part of that state's own spin density is opposed, so that its absolute value adds up to 1.60. DFT often gives a metal weak moments that the real one lacks, so this one's may not be real."]}, "run_times": {"relaxation_and_ground_state": ["The learned potential PET-MAD, first guess at the structure, which DFT may not use (11 atoms): 14 s on 4 vCPUs (AMD EPYC).", "Our DFT code, r²SCAN single point, 2 runs (11 atoms, 36 k-points, spin-polarised): 27 to 32 s each on 4 vCPUs.", "Our DFT code, r²SCAN single point, 19 runs: from 9 s (11 atoms, 196 k-points, light settings) to 4.7 min (22 atoms, 98 k-points, spin-polarised, light settings) on 16 vCPUs, summing to 24 min.", "Our DFT code, r²SCAN relaxation, 2 runs (11 atoms, spin-polarised): 17 s (48 k-points, 4 steps) and 70 s (144 k-points, 7 steps) on 16 vCPUs (AMD EPYC).", "Our DFT code, r²SCAN single point, 18 runs (spin-polarised): from 36 s (11 atoms, 72 k-points, light settings) to 13 min (22 atoms, 160 k-points) on 4 vCPUs (Intel Xeon), summing to 66 min.", "Our DFT code, r²SCAN single point, 2 runs (22 atoms, 384 k-points, spin-polarised): 3.0 to 3.1 min each on 16 vCPUs (Intel Xeon).", "Our DFT code, r²SCAN single point with band energies (22 atoms, 160 k-points, bands at 136 k-points, spin-polarised): 4.8 min on 16 vCPUs (Intel Xeon).", "Our DFT code, r²SCAN single point with density of states (22 atoms, 36 k-points, 288-point k-mesh for the density of states, spin-polarised): 56 s on 16 vCPUs (Intel Xeon).", "Our DFT code, r²SCAN+SOC single point with density of states, 3 runs (22 atoms, 36 k-points, 288-point k-mesh for the density of states): 34 to 62 min each on 16 vCPUs (Intel Xeon), summing to 2.2 h.", "Together these used 50 vCPU-hours."]}}